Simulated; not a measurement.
{"formula": "La2BiO5", "space_group": "C2", "property": "Bader charges", "method": {"name": "r²SCAN, with Bader's analysis of the density", "program": "our DFT code", "known_error": "In our tests on over 100 crystals, our DFT code's and VASP's mean charges of an element differed by 0.01 e in the median, and by about 0.3 e at most, in perchlorates, where our DFT code's match a calculation with all the electrons."}, "notes": ["Sites are numbered by element in the order of the structure's list, and are given only where an element's atoms differ by 0.05 e or more.", "A Bader charge is not an oxidation state: in a salt it's usually smaller, and in an alloy it also counts how the atoms share the space.", "Our own script averages the atoms' charges, and gives any maximum of the density on a bond between two like atoms of a non-metal or metalloid to those atoms.", "The values leave out spin–orbit coupling.", "The remaining notes are on the crystal's structure and ground state.", "The gap in r²SCAN is typically 20 to 30% too narrow, by our tests."], "values": {"mean_charges_e": {"La": 2.15, "Bi": 2.15, "O": -1.29}, "charges_of_unlike_sites_e": {"Bi1": 2.51, "Bi2": 1.8, "O1": -1.26, "O2": -1.33, "O3": -1.29, "O4": -1.31, "O5": -1.27}, "mean_basin_volumes_Å3": {"La": 19.7, "Bi": 19.3, "O": 15.3}}, "structure": {"cell": {"a": 5.684, "b": 17.008, "c": 5.613, "beta": 93.78}, "sites": [["La", "2a", 0, 0, 0], ["La", "2a", 0, 0.3247, 0], ["La", "2a", 0, 0.6618, 0], ["La", "2b", 0, 0.1633, 0.5], ["Bi", "2b", 0, 0.5115, 0.5], ["Bi", "2b", 0, 0.8074, 0.5], ["O", "4c", 0.1603, 0.4259, 0.7337], ["O", "4c", 0.2351, 0.7451, 0.2616], ["O", "4c", 0.2383, 0.585, 0.7373], ["O", "4c", 0.2495, 0.2531, 0.2447], ["O", "4c", 0.248, 0.5518, 0.2616]], "relaxed_in": "r²SCAN", "starting_structure": "a calculated one from the Alexandria database"}, "ground_state": {"method": "r²SCAN", "program": "our DFT code", "energy_above_hull_meV_per_atom": 109, "magnetic_order": "none"}, "run_times": {"this_property": ["Our DFT code, r²SCAN single point with Bader charges (16 atoms, 135 k-points): 14 s on 16 vCPUs (AMD EPYC)."]}}